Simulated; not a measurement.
{"formula": "CaRu2Si2", "space_group": "I4/mmm", "property": "plasma frequency and Fermi velocity", "method": {"name": "r²SCAN", "program": "The DFT code and BoltzTraP2 26.3.1", "known_error": "In our tests on 28 metals, its plasma frequencies missed the measured ones by 13% in the median and were mostly too high, most of all in the magnets Fe and FeSn, at 1.7 and 2.6 times the measured."}, "notes": ["BoltzTraP2 interpolated the bands from 264 irreducible k-points. The sums over the Fermi surface are at 300 K, without spin–orbit coupling. The plasma frequency is Drude's, unscreened. All electrons are taken to have one mean free path λ, which isn't calculated. Correlations that make electrons heavier are left out."], "structure": {"cell": {"a": 4.192, "c": 9.593}, "sites": [["Ca", "2a", 0, 0, 0], ["Ru", "4d", 0, 0.5, 0.25], ["Si", "4e", 0, 0, 0.3637]], "relaxed_in": "r²SCAN", "starting_structure": "a calculated one, made by putting other elements into a structure from the Materials Project or the Crystallography Open Database and relaxing it with the learned potential PET-OMat"}, "values": {"plasma_frequency_eV": 2.97, "rms_fermi_velocity_1e5_m_per_s": 4.49, "resistivity_times_mean_free_path_1e-16_ohm_m2": 25.8, "lowest_plasma_frequency_eV": 1.93, "highest_plasma_frequency_eV": 3.37, "resistivity_times_mean_free_path_along_best_axis_1e-16_ohm_m2": 20.8, "resistivity_times_mean_free_path_along_worst_axis_1e-16_ohm_m2": 50.4}, "ground_state": {"method": "r²SCAN", "program": "dft", "energy_above_hull_meV_per_atom": 0, "magnetic_order": "none"}, "notes_on_the_results": {"notes": ["The plasma frequency is 3.37 eV in the ab plane and 1.93 along c, with a root mean square of 2.97. On their own k-mesh, these sums have 0.28 states per eV and atom at the Fermi level.", "The resistivity times λ is 20.8 × 10⁻¹⁶ Ω m² in the ab plane and 50.4 along c, with a harmonic mean of 25.8."]}, "run_times": {"this_property": ["r²SCAN single point with band energies, 3 runs (5 atoms, 512 k-points): from 5 s (bands at 89 k-points) to 18 s (bands at 320 k-points) on 4 vCPUs (AMD EPYC), summing to 35 s.", "BoltzTraP2, band interpolation and Boltzmann transport, 2 runs (5 atoms, 5 bands): 6 s (89 irreducible k-points) and 7 s (264 irreducible k-points) on 4 vCPUs (AMD EPYC).", "Together these used 3.2 vCPU-minutes."]}}